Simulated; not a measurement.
{"formula": "Zr5Ga2Ge", "space_group": "I4/mcm", "property": "plasma frequency and Fermi velocity", "method": {"name": "r²SCAN", "program": "The DFT code and BoltzTraP2 26.3.1", "known_error": "In our tests on 28 metals, its plasma frequencies missed the measured ones by 13% in the median and were mostly too high, most of all in the magnets Fe and FeSn, at 1.7 and 2.6 times the measured."}, "notes": ["BoltzTraP2 interpolated the bands from 3053 irreducible k-points. The sums over the Fermi surface are at 300 K, without spin–orbit coupling. The plasma frequency is Drude's, unscreened. All electrons are taken to have one mean free path λ, which isn't calculated. Correlations that make electrons heavier are left out.", "These are the figures of the magnetic order that is given, and can change much with that order.", "The remaining notes are on the crystal's structure and ground state.", "r²SCAN can give a metal moments that are too large, or that the real one lacks, and can choose the wrong order."], "values": {"plasma_frequency_eV": 2.32, "rms_fermi_velocity_1e5_m_per_s": 2.46, "resistivity_times_mean_free_path_1e-16_ohm_m2": 26.6, "lowest_plasma_frequency_eV": 2.24, "highest_plasma_frequency_eV": 2.36, "resistivity_times_mean_free_path_along_best_axis_1e-16_ohm_m2": 25.0, "resistivity_times_mean_free_path_along_worst_axis_1e-16_ohm_m2": 30.7, "spin_polarisation_of_current_percent": 47}, "structure": {"cell": {"a": 7.165, "c": 12.597}, "sites": [["Zr", "4c", 0, 0, 0], ["Zr", "16l", 0.1681, 0.6681, 0.1505], ["Ga", "8h", 0.3711, 0.8711, 0], ["Ge", "4a", 0, 0, 0.25]], "relaxed_in": "r²SCAN", "starting_structure": "a calculated one from the Alexandria database"}, "ground_state": {"method": "r²SCAN", "program": "dft", "energy_above_hull_meV_per_atom": 52, "magnetic_order": "ferromagnetic"}, "notes_on_the_results": {"notes": ["The plasma frequency is 2.36 eV in the ab plane and 2.24 along c, with a root mean square of 2.32.", "The resistivity times λ is 25.0 × 10⁻¹⁶ Ω m² in the ab plane and 30.7 along c, with a harmonic mean of 26.6.", "The mean plasma frequency is 1.99 eV for the majority spin and 1.19 eV for the minority spin, which add in squares. In these sums the two spins have 0.25 and 0.44 states per eV and atom, with root-mean-square velocities of 3.49 and 1.59 × 10⁵ m/s. With one relaxation time, the current's spin polarisation is 47%, in favour of the majority spin."]}, "run_times": {"this_property": ["r²SCAN single point with band energies, 16 runs (16 atoms, 288 k-points, spin-polarised): from 29 s (bands at 30 k-points) to 2.5 min (bands at 452 k-points) on 16 vCPUs, summing to 22 min.", "BoltzTraP2, band interpolation and Boltzmann transport, 6 runs (16 atoms): from 6 s (20 bands, 30 irreducible k-points) to 76 s (23 bands, 3,053 irreducible k-points) on 4 vCPUs (AMD EPYC), summing to 1.9 min.", "Together these used 6.0 vCPU-hours."]}}